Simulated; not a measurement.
{"formula": "NaMoSiO5", "space_group": "C2/c", "property": "effective masses", "method": {"name": "r²SCAN+U without spin–orbit coupling or phonons, as the bare bands' conductivity masses, averaged over each edge's carriers at 300 K", "program": "The DFT code and BoltzTraP2 26.3.1", "known_error": "We have no test on magnets, whose masses depend strongly on the functional and the U."}, "notes": ["A carrier's mass is the harmonic mean over directions.", "The distance to the next band is the least at one k-point, among the states within 0.1 eV of the edge.", "A density-of-states mass is that of one band with both spins which would hold as many carriers.", "The moments are held in their order, which a real crystal may have lost at 300 K. Another order, even of nearly the same energy, can halve or double a heavy mass.", "These masses can depend strongly on the U, and with the same U two codes differed by a quarter in one of our tests. Real carriers in such a crystal may hop as small polarons, which are left out.", "Coordinates of k are in the reciprocal axes of the conventional cell.", "The remaining notes are on the crystal's structure and ground state.", "The gap in r²SCAN+U may be too narrow, but a U on Mo or W can also open a gap in a crystal that is really a metal.", "r²SCAN+U can choose the wrong magnetic order, or give one to a crystal that really has none.", "A U can give moments to a compound with one d electron that really has none, as it does the metal SrVO₃, and VO₂, whose ions really pair."], "caution": "Some of these results are doubtful; see the notes after them.", "values": {"electron_mass_mₑ": 1.5, "electron_masses_by_direction_mₑ": {"along c": 0.73, "along b": 2.7, "normal to the bc plane": 4.4}, "electron_density_of_states_mass_mₑ": 1.9, "effective_density_of_conduction_states_at_300_K_per_cm3": 6.4e+19, "conduction_bottom_at": "Γ", "distance_to_the_next_conduction_band_of_its_spin_eV": 0.0, "distance_to_the_conduction_bottom_of_the_other_spin_eV": 0.74, "hole_mass_mₑ": 1.5, "hole_masses_by_direction_mₑ": {"at 5° from c": 0.87, "at 5° from the normal to the bc plane": 2.1, "along b": 2.3}, "hole_density_of_states_mass_mₑ": 1.5, "effective_density_of_valence_states_at_300_K_per_cm3": 4.7e+19, "valence_top_at": "near k = (0.11, 1, −0.45)", "distance_to_the_next_valence_band_of_its_spin_eV": 0.0, "distance_to_the_valence_top_of_the_other_spin_eV": 1.82}, "structure": {"cell": {"a": 6.674, "b": 8.674, "c": 7.257, "beta": 114.84}, "sites": [["Na", "4e", 0, 0.331, 0.25], ["Mo", "4a", 0, 0, 0], ["Si", "4e", 0, 0.6836, 0.25], ["O", "4e", 0, 0.0654, 0.25], ["O", "8f", 0.0967, 0.2098, 0.6201], ["O", "8f", 0.1906, 0.432, 0.9006]], "relaxed_in": "r²SCAN+U (U = 2.7 eV on Mo)", "starting_structure": "a calculated one from the Alexandria database"}, "ground_state": {"method": "r²SCAN+U", "program": "dft", "energy_above_hull_meV_per_atom": 44, "magnetic_order": "ferromagnetic"}, "notes_on_the_results": {"notes": ["The real crystal may be a metal, without these band edges."]}, "run_times": {"this_property": ["r²SCAN+U single point with band energies, 6 runs (16 atoms, 240 k-points, spin-polarised): from 20 s (bands at 1 k-point) to 57 s (bands at 320 k-points) on 16 vCPUs, summing to 3.8 min.", "BoltzTraP2, band interpolation and Boltzmann transport (16 atoms, 4 bands, 577 irreducible k-points): 9 s on 4 vCPUs (AMD EPYC).", "Together these used 61 vCPU-minutes."]}}